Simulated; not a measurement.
{"formula": "Hf2Pt2Sn", "space_group": "P4/mbm", "property": "electric field gradients and quadrupole couplings", "method": {"name": "r²SCAN", "program": "dft", "known_error": "These runs use's own PAW data, which differ from the ground state's."}, "notes": ["The gradients are for atoms at rest. Vzz is the tensor's principal value of largest size. A coupling is the size of eQVzz/h, for the isotope's tabulated quadrupole moment Q (Stone, IAEA, INDC(NDS)-0833, 2021).", "Spin–orbit coupling is left out, which can move the gradients at and beside Hf, Pt and Sn. In our tests it moved some heavy elements' by next to nothing, and Bi's in Bi₂Se₃ by over half.", "We haven't compared a gradient at Pt with measurement, so the known error doesn't cover it."], "caution": "Some of these results are doubtful; see the notes after them.", "structure": {"cell": {"a": 7.5, "c": 3.413}, "sites": [["Hf", "4g", 0.1664, 0.6664, 0], ["Pt", "4h", 0.3694, 0.8694, 0.5], ["Sn", "2b", 0, 0, 0.5]], "relaxed_in": "r²SCAN", "starting_structure": "a calculated one from the Open Quantum Materials Database"}, "values": {"sites": {"Hf": {"Vzz_1e21_V_per_m2": 25.8, "asymmetry": 0.44, "isotope": "177Hf", "quadrupole_coupling_size_MHz": 2101, "highest_NQR_line_MHz": 441}, "Pt": {"Vzz_1e21_V_per_m2": -17.3, "asymmetry": 0.53, "Vzz_axis": "at right angles to c (towards a neighbouring Pt)"}, "Sn": {"Vzz_1e21_V_per_m2": 3.97, "asymmetry": 0.0}}}, "ground_state": {"method": "r²SCAN", "program": "dft", "energy_above_hull_meV_per_atom": 159, "magnetic_order": "none"}, "notes_on_the_results": {"notes": ["By Löwdin's projections in the DFT code, Pt's d orbitals hold 8.92 electrons, and dxy + dx²−y² − (dxz + dyz)/2 − dz² is +0.05, with z along the axis of Vzz. These counts move charge from anions to cations, so they compare only between sites with like neighbours, and to about 0.03 electron. A positive imbalance makes Vzz more positive, but uneven p orbitals, which aren't counted, often outweigh it.", "The gradient at Pt is what is left of large parts that cancel.", "At Hf and Sn, a coarser mesh of k-points may change the gradient by up to a quarter, or by 0.04 × 10²¹ V/m² where it is small.", "The remaining notes are on the crystal's structure and ground state.", "Another structure of this formula, one built by analogy in space group P4_2/mnm, lies 45 meV per atom below the crystal."]}, "run_times": {"this_property": ["r²SCAN single point with electric field gradients (10 atoms, 2,106 k-points): 2.2 min on 4 vCPUs (Intel Xeon).", "r²SCAN single point with electric field gradients on a coarser k-mesh as a check (10 atoms, 980 k-points): 90 s on 4 vCPUs (Intel Xeon).", "r²SCAN single point (10 atoms, 450 k-points): 70 s on 4 vCPUs (Intel Xeon).", "Together these used 20 vCPU-minutes."]}}